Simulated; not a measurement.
{"formula": "PuMg2Bi2", "space_group": "P-3m1", "property": "magnetic ground state among collinear orders", "method": {"name": "r²SCAN+rVV10", "program": "dft", "known_error": "On compounds of Ce, Yb and the actinides in our tests, it told rightly whether a magnet has a net moment or is an antiferromagnet in 29 of 41, and gave moments to 30 of 43 that have no magnetic order."}, "notes": ["The moments are spins alone, and a site's is that within a sphere whose radius is about 0.4 of its atom's shortest bond.", "The values with spin–orbit coupling rest on a further run, with no atom moved and the spins started along c. All the others leave it out. A small change in an actinide's spin doesn't show that the coupling matters little.", "The polarisation is averaged over about 0.1 eV.", "A partly filled 5f shell has several states in r²SCAN, and a calculation can end in one that is up to 0.1 eV per atom above the lowest, with another gap and another ranking of the magnetic orders. In our tests, r²SCAN's volumes for metals with moments on plutonium ran from 6% too small to 10% too large.", "The moments on plutonium are the spins alone, without the orbital moment, which opposes the spin and is usually as large or larger. The real moments on plutonium, and their order, may be quite different, and in many such metals they vanish. With five 5f electrons plutonium's real moment is about 1 μB at most, and with six it is zero, so a larger spin here doesn't mean a larger real moment.", "r²SCAN+rVV10 can give a metal moments that are too large, or that the real one lacks, and can choose the wrong order."], "caution": "Some of these results are doubtful; see the notes after them.", "structure": {"cell": {"a": 4.758, "c": 7.612}, "sites": [["Pu", "1a", 0, 0, 0], ["Mg", "2d", "1/3", "2/3", 0.3663], ["Bi", "2d", "1/3", "2/3", 0.7567]], "relaxed_in": "r²SCAN+rVV10", "starting_structure": "a calculated one from the Open Quantum Materials Database"}, "values": {"magnetic_order": "ferromagnetic", "kind_of_order_is_decided_in_this_method": true, "net_moment_μB_per_formula_unit": 6.0, "magnetisation_T": 0.47, "site_moments_μB": {"Pu": 5.53, "Bi": -0.04}, "spin_polarisation_at_fermi_level_percent": 99, "whole_band_gap_of_the_insulating_spin_eV": 1.17, "with_spin_orbit": {"sizes_of_spin_moments_μB": {"Pu": 5.31}, "net_spin_moment_μB_per_formula_unit": 5.87}, "without_it_on_the_same_k_points": {"sizes_of_spin_moments_μB": {"Pu": 5.52}, "net_spin_moment_μB_per_formula_unit": 6.0}, "list_of_orders": [{"order": "parallel spins", "energy_meV_per_magnetic_atom": 0}, {"order": "spins opposed in none of the Pu–Pu pairs at 4.76 Å and all at 7.61 Å", "energy_meV_per_magnetic_atom": 7.1}, {"order": "spins opposed in 1/3 of the Pu–Pu pairs at 4.76 Å and none at 7.61 Å", "energy_meV_per_magnetic_atom": 57}, {"order": "spins opposed in 2/3 of the Pu–Pu pairs at 4.76 Å and none at 7.61 Å", "energy_meV_per_magnetic_atom": 87}]}, "ground_state": {"method": "r²SCAN+rVV10", "program": "dft", "energy_above_hull_meV_per_atom": 0}, "notes_on_the_results": {"notes": ["By their coarse meshes of k-points, the list's energies can be several meV off.", "This is the lowest state found from five collinear starts. The list's distances and energies, per Pu, are from rougher runs with fewer k-points, on the structure relaxed from parallel spins. With the full k-points, and relaxed only where that promised a gain, the best other state lies 6.8 meV per Pu higher. The list leaves out further states, from +88 up.", "It is a half-metal, with its gap in the minority spin. DFT can miss strong correlation in the 5f bands of plutonium, so the real states at the Fermi level may be quite different.", "Spin–orbit coupling takes the ground state's density of states at the Fermi level from 0.37 to 0.49 per eV per atom."]}}